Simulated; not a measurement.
{"title": "A matched pair for the selective deposition of HfO₂: Hf(NMe₂)₄, with hexyne as the inhibitor, on W(110) and on Ta₂O₅", "precursor": "Hf(NMe₂)₄ [tetrakis(dimethylamido)hafnium]", "inhibitor": "hexyne [3-hexyne]", "co-reactant": "H₂O [water]", "series": ["Selective deposition: Hf(NMe₂)₄ [tetrakis(dimethylamido)hafnium], after each inhibitor, on two surfaces. The first is bare W(110), and the second is amorphous Ta₂O₅ with 4.7 OH per nm²", "Selective deposition: Hf(NMe₂)₄ [tetrakis(dimethylamido)hafnium], after hexyne [3-hexyne], on two surfaces. The first is bare W(110), and the second is each member in turn"], "method": "Plane-wave PAW DFT, on periodic slabs. Learned potentials quenched any glass and proposed the poses and paths, and r²SCAN+rVV10 refined the lowest, so it gives the structures, bond lengths and charges. The other functionals' energies are single points on those structures, with hybrids only where the slab has a gap. A lower pose or path may exist, and only a few sorts of first reaction were searched. On a layer those were up to three sorts at what is left of the surface, and one attack on the inhibitor.", "known_errors": "Such calculations failed our test of whether they predict a measured selectivity. A kinetic rule, which we fixed beforehand, turned their energies into a call of growth on one surface, on the other, or with no selectivity. It was right for 22 of 50 published cases (44%), where always saying “no selectivity” is right for 25. Of the 25 selective cases it got 6 and had 3 backwards, and it called 9 of the other 25 selective. Where all the functionals agreed it was right for 19 of 38. On 24 further cases it got 11, as does that same guess. This tests the slabs, the energies and that rule together, and says nothing of any one energy's accuracy. The simpler comparisons of rates that are given here weren't tested themselves, and neither they nor the methods' agreement should be read as a forecast of whether or where a film grows. Each surface is one small, ideal patch, which is taken to stay as it is. A rate is that of the most reactive site that was found, however scarce, so a face with few such sites can seem as reactive as one with many. Steps, grain boundaries, dirt, later reactions, the precursor's decomposition in the gas and the growth of nuclei are left out, so a ratio of first steps' rates isn't a film's selectivity. This method's transition states missed our check against measurements: r²SCAN+rVV10 put 18 of 19, mostly of small molecules on silicon and metals, lower against the gas than experiments do, and was off by 0.38 eV on average (76% of their mean size, or 3.7 decades in a rate at 250 °C), and rev-vdW-DF2 by 0.30 eV (59%). A second check judged r²SCAN+rVV10's mean errors by pass marks that we fixed beforehand. Its measurements are mostly of small molecules, and its desorptions mostly of weakly bound ones, near 200 K. The 55 free-energy barriers to desorption from metals were 22% off, mostly too high, which passes, but is no better than guessing one value for all (rev-vdW-DF2 was 30% off, mostly too low, and misses). Without Au and Ag r²SCAN+rVV10's error is 32%, which would miss. The 31 on bare oxides and graphite were 18% off, which passes (rev-vdW-DF2 was 29% off, and misses). The 20 prefactors of desorption were 1.5 decades off, mostly too high, which only just passes, but is no better than guessing one value for all. The 16 free-energy barriers to a first reaction on metals were 26% off, mostly too low, which misses (rev-vdW-DF2 was 26% off, mostly too low, and misses). The 14 free-energy barriers to a layer's decomposition on metals were 51% off, mostly too high, which misses, and is no better than guessing one value for all (rev-vdW-DF2 was 50% off, and misses). The worst was four times too high, in a perfect layer that left its fragments no free site, and 3 more layers gave no value. The 10 chances that a precursor reacts at a collision were 4.2 decades off, too high in 8, which misses, and is no better than guessing one value for all (rev-vdW-DF2 was 4.0 decades off, too high in 8, and misses). About half of those references are our estimates from the dose that saturates a face, whereas the calculation is for its best site. The 12 chances that H₂ or CH₄ reacts at a collision with a metal were 1.6 decades off, too high in 12, which passes (rev-vdW-DF2 was 1.0 decades off, too high in 10, and passes). The 43 full layers' densities were 27% off, which misses. On metals the outcome was right for 42 of 43 molecules that react on heating, and 18 of 27 that leave whole, which misses. Another 5 of its slowest cases hadn't ended. No rate was checked for a precursor of Mo, Ru or Hf, on a native oxide, or for any precursor on a layer. The Ta₂O₅ slab isn't in its lowest form. The values here count from the slab as it was prepared, unless they say otherwise.", "definitions": "Energies are electronic ones, in eV, with no zero-point term. A binding energy, a top and a reaction energy count from the surface and the molecule apart, and are negative where they lie lower. A reaction's top is its highest saddle, or what stands in for one, and its products may lie higher still. Its barrier is that top above the whole molecule's bound state, as it's given. No barrier was searched between that state and the gas or a path's start, so the desorption barrier is taken as the binding's size. A reaction's values are those of the site where its path was followed, and its product may lie lower at another. A table of the fastest reaction's rates takes each method's own fastest at each temperature. But on a layer each reaction's way in from the gas was followed too, and gives the top where it's the harder step. A layer's loss counts from the intact layer, with any co-reactant apart. It's that of one of the better-held molecules, so a weaker one may go sooner, and the last ones later. A method that has no value for it is given r²SCAN+rVV10's in the fates. Those and the uptakes are a freshly dosed layer's, before any co-reactant. A star marks what is bound to the surface, and ·H a molecule or ligand that has taken up a hydrogen.", "rates": {"about": "Rates are by transition-state theory, from each named method's energies on r²SCAN+rVV10's structures, with a value for each temperature. The spread is the range of the methods' logarithms. rev-vdW-DF2 and optB88-vdW are close kin, so their agreement shows little. Gases are ideal, with their translation, rigid rotation, symmetry number and spin. Calculated vibrations are r²SCAN+rVV10's harmonic ones, of the whole molecule and of the surface's light atoms that it engages. A small imaginary one counts as real, and any under 50 cm⁻¹ is raised to that. Estimated vibrations come from a rule of ours, which turns a gas's rigid motions into soft vibrations and is fitted to calculated ones, so their prefactors are only typical ones. On 919 calculated states, most of them outside that fit, it misses the free energy's thermal part by 12% on average (about 13-fold in a rate at 280 °C), and by far more with bulky ligands, so it's shifted to match a like calculated state where there is one. For a bulky precursor that is bonded or reacting on an insulator's layer, that shift instead comes from fits of ours to how tightly its structure is held, made on about 4,000 calculated states. With each face left out in turn, they miss those states' thermal part by 5% on average (about threefold in a rate at 250 °C). They're less sure in the most crowded states, and at a top that is no saddle. On a conductor's layer the same fits are used, and are less sure, since they were made on insulators. They're corrected there by half of their mean miss on the clean face, for that precursor or else for others. Every site is taken to cover 0.2 nm², to match the calculated one, to ignore its neighbours and to trap each molecule that strikes it while it's empty. Desorption follows from that by detailed balance. “At once” marks a constant over kT/h, about 10¹³ s⁻¹, where this theory fails and no spread is given. A reaction's rate is how fast an unreacted site is converted for good, if that were its only reaction. A product can fall back until its by-product leaves, or until a further step uses it up, which is assumed to take a second. Only the time that a site spends unreacted is counted, so a rate can exceed that step's. A reaction with no barrier, whose product lies below the bound molecule, is taken straight from the gas, with no wait as that molecule, so its rate is an upper limit. A layer's group that leaves as a molecule counts as lost only once it's in the gas. An H atom that splits off an arriving molecule on a metal is assumed not to return. The rate includes the wait for a molecule, so it can't exceed the collisions, and methods that all reach that limit may still differ on the barrier. Tunnelling, other conformers and a weakly bound molecule's free gliding are left out, so the spread isn't the whole error. These are single steps on an ideal face, and not rates of growth.", "celsius": [150, 250, 350], "pressures_Pa": {"precursor": 10, "inhibitor": 100, "co-reactant": 100}}, "surfaces": {"W(110)": {"is": "bare W(110)", "work_function_eV": {"r²SCAN+rVV10": 4.99}}, "Ta₂O₅": {"is": "amorphous Ta₂O₅ with 4.7 OH per nm²", "note": "This is one patch of 1.3 nm² of one glass, whose sites differ from each other and from other patches'.", "slab's_band_edges_from_the_vacuum_eV": {"r²SCAN+rVV10": {"highest_filled": -6.63, "lowest_empty": -2.87}, "HSE06-D3(BJ)": {"highest_filled": -7.41, "lowest_empty": -2.54}}}}, "precursor_on_the_clean_surfaces": {"W(110)": {"cell": "1.13 nm², 64 atoms before the gas, 3×3 k-points and 510 eV", "whole_molecule": {"shortest_distances_Å": {"its Hf to the face's W": 2.97, "its N to the face's W": 2.3}, "its_most_stretched_bond": "Hf–N, by 7%", "bader_charge_of_the_bound_molecule_e": -0.37, "binding_energy_eV": {"r²SCAN+rVV10": -4.02, "rev-vdW-DF2": -3.41, "optB88-vdW": -3.36, "spread": "0.66 eV (16%)"}, "vibrations": "calculated", "desorption": {"log10_prefactor_per_second_at_250_C": 23.8, "log10_rate_constant_per_second": {"r²SCAN+rVV10": [-23.7, -14.6, -8.5], "rev-vdW-DF2": [-16.6, -8.8, -3.6], "optB88-vdW": [-15.9, -8.3, -3.2], "spread": [7.8, 6.3, 5.3]}}}, "fastest_reaction_by_r²SCAN+rVV10_at_250_C": {"equation": "Hf(NMe₂)₄ → C₈H₂₃HfN₄* + H*, by C–H scission", "sort": "scission of one of its C–H bonds", "lengths_at_its_top_Å": {"C–H, parting": 1.48}, "bader_charge_of_the_gas's_atoms_at_its_end_e": -1.24, "barrier_eV": {"r²SCAN+rVV10": 0.4, "rev-vdW-DF2": 0.37, "optB88-vdW": 0.44, "spread": "0.07 eV (18%)"}, "top_eV": {"r²SCAN+rVV10": -3.62, "rev-vdW-DF2": -3.04, "optB88-vdW": -2.92, "spread": "0.70 eV (19%)"}, "vibrations": "calculated", "log10_prefactor_per_second_at_250_C": 13.2}, "log10_rate_of_the_fastest_reaction_per_site_per_second": {"r²SCAN+rVV10": [4.1, 4.1, 4.0], "rev-vdW-DF2": [4.1, 4.1, 4.0], "optB88-vdW": [4.1, 4.1, 4.0], "spread": [0.0, 0.0, 0.0]}, "other_reactions": [{"equation": "Hf(NMe₂)₄ → Hf(NMe₂)₃* + NMe₂*", "doubts": ["Some of these results are doubtful; see the notes after them."], "notes_on_the_results": {"doubts": ["At 250 °C its product mostly falls back.", "One of its bonds parts where no saddle was located, so its saddle is that of another stage."]}}]}, "Ta₂O₅": {"whole_molecule": {"shortest_distances_Å": {"its N to the face's Ta": 2.14, "its Hf to the face's O": 2.17, "its N to the face's H": 1.75}, "its_most_stretched_bond": "Hf–N, by 15%", "bader_charge_of_the_bound_molecule_e": 0.25, "binding_energy_eV": {"r²SCAN+rVV10": -2.21, "rev-vdW-DF2": -1.83, "optB88-vdW": -2.18, "HSE06-D3(BJ)": -2.17, "ωB97M-V": -2.3, "spread": "0.47 eV (21%)"}, "vibrations": "calculated", "desorption": {"log10_prefactor_per_second_at_250_C": 22.9, "log10_rate_constant_per_second": {"r²SCAN+rVV10": [-1.7, 3.0, 6.2], "rev-vdW-DF2": [2.8, 6.7, 9.2], "optB88-vdW": [-1.3, 3.3, 6.5], "HSE06-D3(BJ)": [-1.3, 3.3, 6.5], "ωB97M-V": [-2.8, 2.1, 5.4], "spread": [5.6, 4.6, 3.8]}}}, "fastest_reaction_by_r²SCAN+rVV10_at_250_C": {"equation": "O–H* + Hf(NMe₂)₄ → O–Hf(NMe₂)₃* + HNMe₂", "doubts": ["Some of these results are doubtful; see the notes after them."], "sort": "exchange of its NMe₂ with the face's O–H", "desorption_barrier_of_the_by_product_eV": {"r²SCAN+rVV10": 0.85, "rev-vdW-DF2": 0.75, "optB88-vdW": 0.87, "HSE06-D3(BJ)": 0.8, "ωB97M-V": 0.88, "spread": "0.13 eV (15%)"}, "vibrations": "calculated and estimated", "notes_on_the_results": {"doubts": ["No barrier was found on the path to its product, so its rate is an upper limit."]}}, "log10_rate_of_the_fastest_reaction_per_site_per_second": {"r²SCAN+rVV10": [4.1, 4.1, 4.0], "rev-vdW-DF2": [4.1, 4.1, 4.0], "optB88-vdW": [4.1, 4.1, 4.0], "HSE06-D3(BJ)": [4.1, 4.1, 4.0], "ωB97M-V": [4.1, 4.1, 4.0], "spread": [0.0, 0.0, 0.0]}, "other_reactions": [{"equation": "Hf(NMe₂)₄ → HfC₈H₂₄N₄(H₂)*, with what it took from the face in brackets", "notes_on_the_results": {"doubts": ["No barrier was found."]}}, {"equation": "Hf(NMe₂)₄ → Hf(NMe₂)₃* + NMe₂*", "doubts": ["Some of these results are doubtful; see the notes after them."], "r²SCAN+rVV10": {"top_eV": -1.91}, "notes_on_the_results": {"doubts": ["At 250 °C its product mostly falls back.", "On its path the molecule comes near its periodic image, so the values include that contact.", "Its reaction energy is that of a lower form of the product, to which no way was calculated."]}}]}}, "inhibitor_on_the_clean_surfaces": {"W(110)": {"cell": "1.13 nm², 64 atoms before the gas, 3×3 k-points and 510 eV", "whole_molecule": {"shortest_distances_Å": {"its C to the face's W": 2.14}, "its_most_stretched_bond": "C–C, by 18%", "bader_charge_of_the_bound_molecule_e": -1.23, "binding_energy_eV": {"r²SCAN+rVV10": -5.03, "rev-vdW-DF2": -4.49, "optB88-vdW": -4.3, "spread": "0.73 eV (15%)"}, "vibrations": "calculated", "desorption": {"log10_prefactor_per_second_at_250_C": 19.1, "log10_rate_constant_per_second": {"r²SCAN+rVV10": [-40.7, -29.2, -21.5], "rev-vdW-DF2": [-34.2, -24.0, -17.1], "optB88-vdW": [-31.9, -22.2, -15.6], "spread": [8.8, 7.0, 5.9]}}}, "fastest_reaction_by_r²SCAN+rVV10_at_250_C": {"equation": "hexyne → C₆H₉* + H*, by C–H scission", "doubts": ["Some of these results are doubtful; see the notes after them."], "sort": "scission of one of its C–H bonds", "lengths_at_its_top_Å": {"C–H, parting": 1.64}, "bader_charge_of_the_gas's_atoms_at_its_end_e": -1.89, "barrier_eV": {"r²SCAN+rVV10": 0.53, "rev-vdW-DF2": 0.49, "optB88-vdW": 0.55, "spread": "0.06 eV (11%)"}, "top_eV": {"r²SCAN+rVV10": -4.5, "rev-vdW-DF2": -3.99, "optB88-vdW": -3.75, "spread": "0.75 eV (17%)"}, "vibrations": "calculated", "log10_prefactor_per_second_at_250_C": 13.4, "notes_on_the_results": {"doubts": ["By r²SCAN+rVV10 at 250 °C its H could return within a second, so its rate holds only if that H is carried off.", "Its reaction energy is that of a lower form of the product, to which no way was calculated."]}}, "log10_rate_of_the_fastest_reaction_per_site_per_second": {"r²SCAN+rVV10": [5.5, 5.4, 5.4], "rev-vdW-DF2": [5.5, 5.4, 5.4], "optB88-vdW": [5.5, 5.4, 5.4], "spread": [0.0, 0.0, 0.0]}}}, "inhibitor_layers": {"W(110)": {"form": "a layer of C₆H₉ from hexyne, held by C–W bonds (hexyne → C₆H₉* + ½ H₂)", "molecules_in_the_cell": 5, "molecules_per_nm2": 3.4, "height_Å": 4.8, "bonds_to_the_face": {"C–W": {"for_each_molecule": 7.0, "mean_Å": 2.26}}, "share_of_the_face_hidden_from_above": 0.96, "widest_opening_from_above_Å": 1.0, "widest_opening_with_one_missing_Å": 3.5, "energy_of_adding_the_first_eV": {"r²SCAN+rVV10": -4.07, "rev-vdW-DF2": -3.72, "optB88-vdW": -3.58, "spread": "0.49 eV (12%)"}, "loss_by_H₂O": {"equation": "C₆H₉* + H₂O → hexyne + OH*", "doubts": ["Some of these results are doubtful; see the notes after them."], "top_eV": {"rev-vdW-DF2": -0.11, "optB88-vdW": -0.09}, "note": "In r²SCAN+rVV10 its top is crossed far faster than this, and the rate is set by the escape of what leaves.", "reaction_energy_with_the_by_product_adsorbed_eV": {"rev-vdW-DF2": -1.01, "optB88-vdW": -1.09}, "vibrations": "calculated", "log10_rate_per_molecule_per_second": {"rev-vdW-DF2": [-16.5, -11.5, -8.2], "optB88-vdW": [-15.2, -10.1, -7.0]}, "notes_on_the_results": {"doubts": ["The layer is crowded, in that its weakest molecule gains 1.1 eV less than a lone one in r²SCAN+rVV10. Any one molecule's loss can relieve that, so a fast loss may only thin the layer."]}}}}, "precursor_on_a_full_layer": {"W(110)": {"cell": "1.48 nm², with 159 atoms in the slab and its layer, 2×2 k-points and a cutoff of 510 eV", "not_searched": ["No attack on the inhibitor was searched, since none of the usual sorts suits it and this precursor."], "whole_molecule": {"shortest_distances_Å": {"its H to an inhibitor's H": 2.26}, "height_of_its_Hf_above_the_undisturbed_layer's_highest_heavy_atom_Å": 3.5, "bader_charge_of_the_bound_molecule_e": 0.02, "binding_energy_eV": {"r²SCAN+rVV10": -0.74, "rev-vdW-DF2": -0.62, "optB88-vdW": -0.92, "spread": "0.30 eV (41%)"}, "vibrations": "estimated", "desorption": {"log10_rate_constant_per_second": {"r²SCAN+rVV10": [11.6, "at once", "at once"], "rev-vdW-DF2": ["at once", "at once", "at once"], "optB88-vdW": [9.5, 11.4, 12.6]}}}, "fastest_reaction_by_r²SCAN+rVV10_at_250_C": {"equation": "Hf(NMe₂)₄ → C₈H₂₃HfN₄* + H*, by C–H scission", "doubts": ["Some of these results are doubtful; see the notes after them."], "sort": "scission of one of its C–H bonds", "lengths_at_its_top_Å": {"C–H, parting": 1.83}, "barrier_eV": {"r²SCAN+rVV10": 1.79, "rev-vdW-DF2": 1.81, "optB88-vdW": 1.8, "spread": "0.02 eV (1%)"}, "top_eV": {"r²SCAN+rVV10": 1.05, "rev-vdW-DF2": 1.19, "optB88-vdW": 0.89, "spread": "0.30 eV (29%)"}, "reaction_energy_eV": {"r²SCAN+rVV10": 0.12, "rev-vdW-DF2": 0.27, "optB88-vdW": 0.02, "spread": "0.25 eV (208%)"}, "vibrations": "estimated", "log10_prefactor_per_second_at_250_C": 11.0, "notes_on_the_results": {"doubts": ["By r²SCAN+rVV10 at 250 °C its H could return within a second, so its rate holds only if that H is carried off.", "Its saddle wasn't followed down to the reactants and the products.", "Its product has a HfC₈H₂₃N₄ with no bond to the face or the layer. Whether that would stay wasn't calculated."]}}}, "Ta₂O₅": {"note": "These take the layer as given, though r²SCAN+rVV10 doesn't show it to stay at 150 or 250 or 350 °C.", "not_searched": ["The layer leaves no site for a reaction in which the face's O–H bond parts.", "The clean face's reaction Hf(NMe₂)₄ → Hf(NMe₂)₃* + NMe₂* wasn't searched here."], "whole_molecule": {"shortest_distances_Å": {"its H to an inhibitor's H": 2.32}, "height_of_its_Hf_above_the_undisturbed_layer's_highest_heavy_atom_Å": 1.9, "bader_charge_of_the_bound_molecule_e": 0.02, "binding_energy_eV": {"r²SCAN+rVV10": -0.79, "rev-vdW-DF2": -0.66, "optB88-vdW": -1.03, "HSE06-D3(BJ)": -0.74, "spread": "0.37 eV (47%)"}, "vibrations": "estimated", "desorption": {"log10_prefactor_per_second_at_250_C": 19.1, "log10_rate_constant_per_second": {"r²SCAN+rVV10": [11.1, 12.6, "at once"], "rev-vdW-DF2": [12.5, "at once", "at once"], "optB88-vdW": [8.2, 10.3, 11.7], "HSE06-D3(BJ)": [11.6, 13.0, "at once"], "spread": [4.3, null, null]}}}, "fastest_reaction_by_r²SCAN+rVV10_at_250_C": {"equation": "O–H* + Hf(NMe₂)₄ → O–Hf(NMe₂)₃* + HNMe₂", "doubts": ["Some of these results are doubtful; see the notes after them."], "sort": "exchange of its NMe₂ with the face's O–H", "lengths_at_its_top_Å": {"O–H, parting": 1.15, "H–N, forming": 1.36, "Hf–O, forming": 3.91}, "barrier_eV": {"r²SCAN+rVV10": 1.08, "rev-vdW-DF2": 1.09, "optB88-vdW": 1.0, "HSE06-D3(BJ)": 1.26, "spread": "0.26 eV (24%)"}, "top_eV": {"r²SCAN+rVV10": 0.29, "rev-vdW-DF2": 0.43, "optB88-vdW": -0.03, "HSE06-D3(BJ)": 0.52, "spread": "0.55 eV (190%)"}, "reaction_energy_with_the_by_product_in_the_gas_eV": {"r²SCAN+rVV10": -0.54, "rev-vdW-DF2": -0.3, "optB88-vdW": -0.68, "HSE06-D3(BJ)": -0.32, "spread": "0.38 eV (70%)"}, "desorption_barrier_of_the_by_product_eV": "The products lie under 0.1 eV higher apart than where the path ended, which may be a strained state.", "vibrations": "calculated and estimated", "log10_prefactor_per_second_at_250_C": 11.1, "notes_on_the_results": {"doubts": ["The search drew one of the face's own O atoms 2.1 Å up in the products, and the energies include that. No barrier to that was calculated.", "Other bonds changed too, or an inhibitor was pushed up, and the energies include that."]}}, "other_reactions": [{"equation": "O–[C₆H₁₁]* + Hf(NMe₂)₄ → O–Hf(NMe₂)₃* + [C₆H₁₁]NMe₂, where the inhibitor's group is in square brackets", "doubts": ["Some of these results are doubtful; see the notes after them."], "r²SCAN+rVV10": {"reaction_energy_with_the_by_product_in_the_gas_eV": -1.51}, "notes_on_the_results": {"doubts": ["It rises to its products, with no saddle.", "The search drew one of the face's own O atoms 2.7 Å up in the products, and the energies include that. No barrier to that was calculated.", "Other bonds changed too, or an inhibitor was pushed up, and the energies include that."]}}]}}, "precursor_on_a_layer_with_one_molecule_missing": {"W(110)": {"cell": "1.48 nm², with 144 atoms in the slab and its layer, 2×2 k-points and a cutoff of 510 eV", "not_searched": ["No attack on the inhibitor was searched, since none of the usual sorts suits it and this precursor."], "whole_molecule": {"shortest_distances_Å": {"its H to the face's W": 3.13}, "height_of_its_Hf_above_the_undisturbed_layer's_highest_heavy_atom_Å": 2.3, "bader_charge_of_the_bound_molecule_e": 0.0, "binding_energy_eV": {"r²SCAN+rVV10": -0.89, "rev-vdW-DF2": -0.73, "optB88-vdW": -1.06, "spread": "0.33 eV (37%)"}, "vibrations": "estimated", "desorption": {"log10_prefactor_per_second_at_250_C": 19.1, "log10_rate_constant_per_second": {"r²SCAN+rVV10": [9.9, 11.6, 12.8], "rev-vdW-DF2": [11.8, "at once", "at once"], "optB88-vdW": [7.8, 10.0, 11.4], "spread": [4.0, null, null]}}}, "fastest_reaction_by_r²SCAN+rVV10_at_250_C": {"equation": "Hf(NMe₂)₄ → C₈H₂₃HfN₄* + H*, by C–H scission", "doubts": ["Some of these results are doubtful; see the notes after them."], "sort": "scission of one of its C–H bonds", "lengths_at_its_top_Å": {"C–H, parting": 1.57}, "barrier_eV": {"r²SCAN+rVV10": 0.71, "rev-vdW-DF2": 0.8, "optB88-vdW": 0.92, "spread": "0.21 eV (30%)"}, "top_eV": {"r²SCAN+rVV10": -0.18, "rev-vdW-DF2": 0.07, "optB88-vdW": -0.14, "spread": "0.25 eV (139%)"}, "vibrations": "estimated", "log10_prefactor_per_second_at_250_C": 11.3, "notes_on_the_results": {"doubts": ["By r²SCAN+rVV10 at 250 °C its H could return within a second, so its rate holds only if that H is carried off."]}}, "log10_rate_of_the_fastest_reaction_per_site_per_second": {"r²SCAN+rVV10": [-0.6, -1.3, -1.7], "rev-vdW-DF2": [-3.6, -3.7, -3.7], "optB88-vdW": [-1.0, -1.6, -1.9], "spread": [3.0, 2.4, 2.0]}, "other_reactions": [{"equation": "Hf(NMe₂)₄ → Hf(NMe₂)₃* + NMe₂*", "notes_on_the_results": {"doubts": ["At 250 °C its product mostly falls back."]}}]}, "Ta₂O₅": {"note": "These take the layer as given, though r²SCAN+rVV10 doesn't show it to stay at 150 or 250 or 350 °C.", "not_searched": ["The clean face's reaction Hf(NMe₂)₄ → Hf(NMe₂)₃* + NMe₂* wasn't searched here."], "whole_molecule": {"shortest_distances_Å": {"its Hf to an inhibitor's H": 3.25}, "height_of_its_Hf_above_the_undisturbed_layer's_highest_heavy_atom_Å": 0.8, "bader_charge_of_the_bound_molecule_e": 0.03, "binding_energy_eV": {"r²SCAN+rVV10": -0.89, "rev-vdW-DF2": -0.77, "optB88-vdW": -1.15, "HSE06-D3(BJ)": -0.94, "ωB97M-V": -0.98, "spread": "0.38 eV (43%)"}, "vibrations": "estimated", "desorption": {"log10_prefactor_per_second_at_250_C": 19.1, "log10_rate_constant_per_second": {"r²SCAN+rVV10": [9.8, 11.6, 12.8], "rev-vdW-DF2": [11.2, 12.7, "at once"], "optB88-vdW": [6.7, 9.1, 10.7], "HSE06-D3(BJ)": [9.3, 11.2, 12.4], "ωB97M-V": [8.7, 10.7, 12.1], "spread": [4.5, 3.6, null]}}}, "log10_rate_of_the_fastest_reaction_per_site_per_second": {"r²SCAN+rVV10": [4.1, 4.1, 3.8], "rev-vdW-DF2": [4.1, 4.0, 3.2], "optB88-vdW": [4.1, 4.1, 4.0], "HSE06-D3(BJ)": [4.1, 4.1, 4.0], "ωB97M-V": [4.1, 4.1, 4.0], "spread": [0.0, 0.1, 0.8]}, "other_reactions": [{"equation": "Hf(NMe₂)₄ → HfC₈H₂₄N₄(H₂)*, with what it took from the face in brackets", "doubts": ["Some of these results are doubtful; see the notes after them."], "notes_on_the_results": {"doubts": ["Its saddle wasn't followed down to the reactants and the products."]}}, {"equation": "O–[C₆H₁₁]* + Hf(NMe₂)₄ → O–Hf(NMe₂)₃* + [C₆H₁₁]NMe₂, where the inhibitor's group is in square brackets", "doubts": ["Some of these results are doubtful; see the notes after them."], "r²SCAN+rVV10": {"top_eV": 0.61, "reaction_energy_with_the_by_product_in_the_gas_eV": -1.04}, "notes_on_the_results": {"doubts": ["Its saddle wasn't followed down to the reactants and the products."]}}, {"equation": "Hf(NMe₂)₄ → its products* (H–N formed)", "doubts": ["Some of these results are doubtful; see the notes after them."], "notes_on_the_results": {"doubts": ["No barrier was found.", "That nothing hinders its way from the gas is the learned potential's finding alone.", "Other bonds changed too, or an inhibitor was pushed up, and the energies include that."]}}]}}, "comparison": {"about": "These are calculated steps on ideal slabs, and no forecast of whether or where a film grows, even where the methods agree. A rule that we built on such steps called 22 of 50 published cases of selective deposition rightly (44%), where always saying “no selectivity” gets 25. What follows comes from the same states as the rates above. The precursor's uptake is how often an empty site gains it for at least a second. Where the bound molecule stays that long, every collision is assumed to count, less any that a calculated saddle before that state turns back. Otherwise it's the collisions times the chance of its likeliest reaction that leaves its central atom there. It has a range where a product can fall back or carry that atom off, or where the whole molecule, if it ignored its neighbours, would fill most sites but leaves within a second, as the further step that uses that state up takes a second or no time. Where r²SCAN+rVV10 has a by-product leave within that second, its calculated exit is the further step, and gives no range. By our own criterion the inhibitor stays where a lone molecule takes the layer's form within 100 s at 100 Pa, and then can't return to the gas within a second. A form that loses an H to a metal, or an acidic one to a bare metallic nitride's N or a metal's adsorbed O (whose hop to the metal is assumed), stays instead unless it's over 0.2 eV uphill in free energy, with that H adsorbed or gone as H₂ at 0.1 Pa, and always where we lack the H's energy. The layer is then taken to be complete, unless heat removes one of its molecules, or takes one over the top of a scission on a metal (other than a β hydrogen's), within a second, which may only thin it, and the precursor then has no rate. Nor has it where a form that wouldn't last crosses such a top, or loses one of two fragments other than H, sooner than it returns to the gas. Otherwise, where no form stays the surface is taken to be clean, though a few molecules may still break there, and where only another form does, whose layer wasn't calculated, the precursor has no rate. A layer is full by our own cut-off on what a further molecule gains, and a missing molecule's site is as it was before the inhibitor came. Further bonds, cross-links and reactions of a molecule's leftover ligands are left out, and only a few sorts of loss were searched. A form that has given off a by-product is assumed not to return, though on a hydroxylated oxide it might, by taking a neighbouring OH's proton.", "the_inhibitor's_fate": {"W(110)": {"note": "These leave out its decomposition, which has no calculated rate.", "r²SCAN+rVV10": ["stays unless it decomposes", "stays unless it decomposes", "stays unless it decomposes"], "rev-vdW-DF2": ["stays unless it decomposes", "stays unless it decomposes", "stays unless it decomposes"], "optB88-vdW": ["stays unless it decomposes", "stays unless it decomposes", "stays unless it decomposes"]}, "Ta₂O₅": {"r²SCAN+rVV10": ["reacts too slowly to stay", "reacts too slowly to stay", "reacts too slowly to stay"], "rev-vdW-DF2": ["reacts too slowly to stay", "reacts too slowly to stay", "reacts too slowly to stay"], "optB88-vdW": ["reacts too slowly to stay", "is thinned by heat", "is thinned by heat"], "HSE06-D3(BJ)": ["reacts too slowly to stay", "reacts too slowly to stay", "reacts too slowly to stay"], "ωB97M-V": ["reacts too slowly to stay", "reacts too slowly to stay", "reacts too slowly to stay"]}}, "log10_of_the_precursor's_uptake_on_W(110)_over_that_on_Ta₂O₅": {"without the inhibitor": {"r²SCAN+rVV10": [0.0, 0.0, 0.0], "rev-vdW-DF2": [0.0, 0.0, 0.0], "optB88-vdW": [0.0, 0.0, 0.0], "spread": [0.0, 0.0, 0.0]}}, "at_250_C": {"the inhibitor": "By r²SCAN+rVV10, on W(110) the inhibitor stays unless it decomposes, and on Ta₂O₅ it reacts too slowly to stay. On W(110) no rate is given for the layer's loss by heat. On Ta₂O₅ the inhibitor would react in about 10^3.2 s, so a longer dose or a slightly lower barrier would leave some of it. On Ta₂O₅ the inhibitor's own barrier is rough, as its top is no saddle. By optB88-vdW, on Ta₂O₅ it is thinned by heat.", "without the inhibitor": "By r²SCAN+rVV10, on W(110) the precursor binds by 4.0 eV and stays, and is assumed to be taken up at every collision, which is an upper limit, as any barrier on its way in is left out. On Ta₂O₅ the precursor is taken up by reacting (O–H* + Hf(NMe₂)₄ → O–Hf(NMe₂)₃* + HNMe₂), at about 10^4 s⁻¹. On Ta₂O₅ DFT didn't search for a barrier on the way to that path's start, so the rate may be too high. Its calculated uptake is within tenfold on the two by all 3 methods. It's over 1 s⁻¹ on both by all 3 methods."}}, "run_times": {"about": "Measured hours of all the calculations that this pair draws on, most of which other records share. A card is a GPU.", "programs": ["dft", "dft", "PET-MAD-S 1.6.0", "dft-python", "simple-dftd3 1.7"], "r²SCAN+rVV10": {"core_hours": 1399.56}, "rev-vdW-DF2": {"core_hours": 115.41}, "optB88-vdW": {"core_hours": 115.78}, "HSE06-D3(BJ)": {"core_hours": 108.09, "card_hours": 0.15}, "ωB97M-V": {"core_hours": 375.03, "card_hours": 0.31}, "searches, and other runs": {"core_hours": 696.03, "card_hours": 0.31}}}